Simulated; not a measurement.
{"formula": "AgPdSe2", "space_group": "R-3m", "property": "optical response and colour of a metal", "method": {"name": "r²SCAN", "program": "dft", "known_error": "In our tests on 21 metals, its reflectance near 633 nm missed the measured one by 4 percentage points in the median, but by 19 to 28 in copper, TiN and AuAl₂, and in an earlier test by 38 in VN."}, "notes": ["The spectrum is that of independent particles, without local fields or spin–orbit coupling. The free electrons' damping isn't calculated, but taken as 0.1 eV. The transitions between bands are smeared by 0.1 eV, and their lifetimes, which would smooth peaks and dips, are left out.", "A reflectance is a flat surface's at normal incidence, and the colour is that of its mirror reflection in daylight. They and ε are means over polarisations. The film is free-standing and has that mean ε, and the sunlight is AM1.5G. The sphere is far smaller than the wavelength, and a value for a range is a mean over photon energy.", "r²SCAN puts the filled d bands of Ag too high, so any transitions from them begin too low, in a true metal by some tenths of an eV.", "The lowest plasmon is taken as the first energy at which ε₁ rises through zero with an ε₂ under 2, or under 5 if that zero is sharp. The strongest peak of energy loss can lie far higher. Over 8 eV ε₁ often grazes zero, so the plasmon can be many eV wide, and another zero could have counted. Its energy hasn't been tested against measurement."], "values": {"unscreened_plasma_energy_of_free_electrons_eV": 5.02, "least_unscreened_plasma_energy_over_polarisations_eV": 4.29, "polarisation_of_plasmon_and_onset": "across c", "lowest_plasmon_eV": 16.87, "interband_onset_eV": null, "reflectance_percent": {"450 nm": 65, "550 nm": 75, "633 nm": 74, "650 nm": 74}, "permittivity_at_633_nm": {"ε1": -16, "ε2": 16}, "interband_ε2": {"0.5 eV": 52, "0.75 eV": 57, "1 eV": 45, "1.25 eV": 31, "1.5 eV": 27, "2 eV": 14, "3 eV": 3.0, "5 eV": 5.7}, "plasmonic_quality_−ε1/ε2_at_633_nm": 1.0, "colour_CIELAB": {"L*": 89, "a*": -3, "b*": 8, "C*": 8}, "sunlight_absorbed_by_an_opaque_piece_percent": 29, "daylight_through_a_10_nm_film_percent": 34, "width_of_hyperbolic_range_eV": 0.0, "absorption_of_a_small_sphere_in_water_um2_per_um3": {"400 to 700 nm": 34, "700 to 1350 nm": 3.7}, "mean_interband_ε2_from_800_to_2500_nm": 42}, "structure": {"cell": {"a": 3.743, "c": 19.349}, "sites": [["Ag", "3a", 0, 0, 0], ["Pd", "3b", 0, 0, 0.5], ["Se", "6c", 0, 0, 0.2396]], "relaxed_in": "r²SCAN", "starting_structure": "a calculated one from the Alexandria database"}, "ground_state": {"method": "r²SCAN", "program": "dft", "energy_above_hull_meV_per_atom": 54, "magnetic_order": "none"}, "notes_on_the_results": {"notes": ["The free electrons' plasma energy is 5.02 eV (5.3 across c and 4.3 along c). The plasmon is given for light polarised across c, where the crystal conducts best. That polarisation's ε₁ first rises through zero at 3.63 eV, but with an ε₂ of 3.6 that is too damped to count as a plasmon. With such a loss a zero counts only if its width is under a fifth of its energy, and this one's width is 1.48 eV. The lowest zero that is sharp, or has little loss, is the plasmon at 16.87 eV. By axis, the lowest plasmons are: none under 8 eV (a zero at 3.63 eV is too damped) across c and 3.02 eV (a zero at 1.04 eV is too damped) along c.", "Up to 8 eV, the mean ε₂ of the transitions between bands has local peaks of 8.5 at 4.6 eV and 4.9 at 6.2 eV. For light polarised across c, the ε₂ of the transitions between bands is already over 1 at 0.3 eV, the lowest energy that is looked at, so no onset is given. A clear window, in which it stays under 1 just above the plasmon, is looked for only where the plasmon lies under 5 eV.", "At 633 nm, depending on the polarisation, it reflects 77% across c and 69% along c, a contrast of 8 points.", "Between 0.5 and 5 eV, a small sphere of it in water absorbs with its most prominent peak at 2.99 eV, where its cross-section for each volume is 86 μm² per μm³ and ε is −3.8 + 3.1i for the polarisation that absorbs most. The sphere's plasmon needs ε₁ near −3.5 and a small ε₂.", "From 3.03 eV to 3.62 eV, ε₁ is negative for one polarisation and positive for another, and that is the widest of several such stretches. But to count as hyperbolic it has to be larger in size than ε₂ in both, and no such range is 0.05 eV wide. Within that stretch it comes nearest at 3.24 eV, where ε is −1.7 + 3.5i across c and 2.4 + 5.3i along c."]}, "run_times": {"this_property": ["r²SCAN single point with independent-particle optics (4 atoms, 864 k-points, 64 bands, k·p interpolation between the k-points): 61 s on 4 vCPUs (Intel Xeon)."]}}